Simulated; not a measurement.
{"formula": "Sr2Zn2O2SeS", "space_group": "P3m1", "property": "band gap", "method": {"name": "HSE06, without phonons or spin–orbit coupling, but for the values that name the coupling", "program": "dft", "known_error": "In our tests on 150 semiconductors to which it gave 1 to 4 eV, HSE06 missed the measured gap by 0.3 eV on average, and was up to about 1 eV too narrow in ionic ones."}, "notes": ["The change that spin–orbit coupling makes to the gap is from HSE06 made self-consistent with it.", "In our tests on 16 gaps under 4 eV, HSE06 with the coupling was 0.2 eV narrower than measured on average, and it can be 1 eV narrower in an ionic crystal."], "structure": {"cell": {"a": 3.968, "c": 11.684}, "sites": [["Sr", "1a", 0, 0, 0], ["Sr", "1b", "1/3", "2/3", 0.4887], ["Zn", "1c", "2/3", "1/3", 0.2643], ["Zn", "1c", "2/3", "1/3", 0.7754], ["O", "1c", "2/3", "1/3", 0.4257], ["O", "1c", "2/3", "1/3", 0.9369], ["Se", "1a", 0, 0, 0.6931], ["S", "1b", "1/3", "2/3", 0.1945]], "relaxed_in": "r²SCAN", "starting_structure": "a calculated one from the Open Quantum Materials Database"}, "values": {"band_gap_eV": 3.1, "gap_type": "direct", "valence_top_at": "Γ", "conduction_bottom_at": "Γ", "least_direct_gap_eV": 3.1, "band_gap_with_spin_orbit_eV": 2.97, "least_direct_gap_with_spin_orbit_eV": 2.97}, "ground_state": {"method": "r²SCAN", "program": "dft", "energy_above_hull_meV_per_atom": 3, "band_gap_eV": 2.54, "magnetic_order": "none"}, "run_times": {"this_property": ["HSE06 single point (8 atoms, 72 k-points): 14 s on 16 vCPUs (AMD EPYC).", "r²SCAN+SOC single point with band energies (8 atoms, 50 k-points, with a search for the band edges over many further k-points): 9 s on 16 vCPUs (AMD EPYC).", "HSE06+SOC single point (8 atoms, 72 k-points): 77 s on 16 vCPUs (AMD EPYC).", "Together these used 27 vCPU-minutes."]}}